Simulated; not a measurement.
{"formula": "BaBS3", "space_group": "P1", "property": "spin–orbit splittings at the band edges", "method": {"name": "r²SCAN with spin–orbit coupling", "program": "dft", "known_error": "In our tests on 11 semiconductors with no atom heavier than tellurium, r²SCAN's split-off energies were typically 5% under the measured ones (in Carrier and Wei, arXiv:cond-mat/0403409), while its gaps are usually too narrow, and its spin splittings have had only one test against measurement (Sakano et al., arXiv:1205.3005)."}, "notes": ["The bands, and so the gap, were made self-consistent with spin–orbit coupling, with no atom moved.", "Coordinates of k are in the reciprocal axes of the conventional cell.", "The remaining notes are on the crystal's structure and ground state.", "The gap in r²SCAN+rVV10 is typically 20 to 30% too narrow, by our tests."], "values": {"r²SCAN_gap_without_the_coupling_eV": 1.9, "r²SCAN_gap_with_the_coupling_eV": 1.89, "valence_top_at": "zone-boundary point k = (0.5, 0, 0.5)", "conduction_bottom_at": "zone-boundary point k = (0.5, 0, 0)", "valence_spin_splitting_meV": 0, "valence_spin_splitting_coefficient_α_eV_Å": "under 0.05", "conduction_spin_splitting_meV": 0, "conduction_spin_splitting_coefficient_α_eV_Å": "under 0.05"}, "structure": {"cell": {"a": 4.38, "b": 6.617, "c": 9.372, "alpha": 70.56, "beta": 78.41, "gamma": 89.7}, "sites": [["Ba", "1a", 0, 0, 0], ["Ba", "1a", 0.2081, 0.6814, 0.5655], ["B", "1a", 0.2783, 0.3272, 0.232], ["B", "1a", 0.5497, 0.592, 0.8777], ["S", "1a", 0.3848, 0.5874, 0.0752], ["S", "1a", 0.42, 0.0743, 0.2376], ["S", "1a", 0.5927, 0.3672, 0.8095], ["S", "1a", 0.638, 0.8687, 0.751], ["S", "1a", 0.8134, 0.6377, 0.3421], ["S", "1a", 0.9913, 0.3358, 0.3994]], "relaxed_in": "r²SCAN+rVV10", "starting_structure": "a calculated one from the Alexandria database"}, "ground_state": {"method": "r²SCAN+rVV10", "program": "dft", "energy_above_hull_meV_per_atom": 54, "magnetic_order": "none"}, "notes_on_the_results": {"notes": ["Without the coupling, neither edge is a threefold level that lies clear of the other bands, so no split-off energy is given.", "Spins at the valence edge: the band's two branches lie within 1 meV of each other. Near the zone-boundary point k = (0.5, 0, 0.5) they have no splitting that is linear in k, or one with a coefficient under 0.05 eV Å. The fit gives about 0.015, which is too small to be resolved here.", "Spins at the conduction edge: the band's two branches lie within 1 meV of each other. Near the zone-boundary point k = (0.5, 0, 0) they have no splitting that is linear in k, or one with a coefficient under 0.05 eV Å. The fit gives about 0.028, which is too small to be resolved here."]}, "run_times": {"this_property": ["r²SCAN single point (10 atoms, 36 k-points): 12 s on 4 vCPUs (AMD EPYC).", "r²SCAN single point (10 atoms, 160 k-points): 10 s on 16 vCPUs (AMD EPYC).", "r²SCAN single point with band energies (10 atoms, 36 k-points, bands at 154 k-points): 11 s on 16 vCPUs (AMD EPYC).", "r²SCAN single point with band energies (10 atoms, 36 k-points, bands at 14 k-points): 11 s on 4 vCPUs (AMD EPYC).", "r²SCAN+SOC single point with band energies (10 atoms, 36 k-points, with a search for the band edges over many further k-points): 38 s on 16 vCPUs (AMD EPYC).", "Together these used 17 vCPU-minutes."]}}